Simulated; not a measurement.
{"formula": "KSr2PuO5", "space_group": "Immm", "property": "magnetic ground state among collinear orders", "method": {"name": "r²SCAN+U (U = 1 eV on Pu)", "program": "dft", "known_error": "Our tests don't give its error for the magnetic order of a compound of Np or Pu, and it can choose the wrong order, or give one to a crystal that really has none."}, "notes": ["The moments are spins alone, and a site's is that within a sphere whose radius is about 0.4 of its atom's shortest bond.", "A label such as O2 counts that element's sites, in the structure's order.", "The values with spin–orbit coupling rest on a further run, with no atom moved and the spins started along c. All the others leave it out. A small change in an actinide's spin doesn't show that the coupling matters little.", "The moments on plutonium are the spins alone, without the orbital moment, which opposes the spin and is usually as large or larger. The real moments on plutonium, and their order, may be quite different, or they may vanish.", "With spin–orbit coupling a gap in r²SCAN+U is usually too narrow, so it needn't be nearer the real one than the gap without."], "caution": "Some of these results are doubtful; see the notes after them.", "structure": {"cell": {"a": 4.29, "b": 6.266, "c": 11.789}, "sites": [["K", "2a", 0, 0, 0], ["Sr", "4j", 0.5, 0, 0.2777], ["Pu", "2c", 0.5, 0.5, 0], ["O", "2d", 0.5, 0, 0.5], ["O", "8l", 0, 0.2235, 0.3643]], "relaxed_in": "r²SCAN+U (U = 1 eV on Pu)", "starting_structure": "a calculated one from the Alexandria database"}, "values": {"magnetic_order": "antiferromagnetic", "kind_of_order_is_decided_in_this_method": true, "net_moment_μB_per_formula_unit": 0.0, "site_moments_μB": {"Pu": [2.77, -2.77], "O2": [0.05, -0.05]}, "with_spin_orbit": {"sizes_of_spin_moments_μB": {"Pu": 2.57}}, "without_it_on_the_same_k_points": {"sizes_of_spin_moments_μB": {"Pu": 2.77}}, "list_of_orders": [{"order": "the ground state's order (spins opposed in all of the Pu–Pu pairs at 4.29 Å, all at 6.27 Å and half at 6.99 Å)", "energy_meV_per_magnetic_atom": -12.7}, {"order": "spins opposed in all of the Pu–Pu pairs at 4.29 Å, none at 6.27 Å and half at 6.99 Å", "energy_meV_per_magnetic_atom": -12.7}, {"order": "spins opposed in none of the Pu–Pu pairs at 4.29 Å, none at 6.27 Å and all at 6.99 Å", "energy_meV_per_magnetic_atom": -0.6}, {"order": "spins opposed in none of the Pu–Pu pairs at 4.29 Å, all at 6.27 Å and none at 6.99 Å", "energy_meV_per_magnetic_atom": -0.4}, {"order": "parallel spins", "energy_meV_per_magnetic_atom": 0}]}, "ground_state": {"method": "r²SCAN+U", "program": "dft", "energy_above_hull_meV_per_atom": 43}, "notes_on_the_results": {"notes": ["By their coarse meshes of k-points, the list's energies can be several meV off.", "Spins are opposed in all of the Pu–Pu pairs at 4.29 Å. The spins form alternating (110) layers, 3.5 Å apart. The pairs that O bridges at over 140° are Pu–O–Pu at 4.29 Å (180°), all opposed.", "This is the lowest state found from seven collinear starts. The list's distances and energies, per Pu, are from rougher runs with fewer k-points, on the structure relaxed from parallel spins. With the two compared states relaxed and with the full k-points, this state lies 12.8 meV per Pu below parallel spins. The list leaves out further states, from −0.2 up.", "An order of the f orbitals strains the crystal by up to 0.3% and shifts atoms by up to 0.04 Å, which is averaged out in the structure that is given.", "The electrons with a U may settle in several states, and this is the lowest that a search found in this cell. The orbitals with a U have less symmetry than the starting structure, and the atoms were free to follow. A run that starts from free atoms' orbitals, with high parallel spins, ends instead in another insulating state. That lies 15 meV per atom above the lowest state that a search of the orbitals finds, with both on a starting guess that a learned potential had relaxed and DFT hadn't."]}}